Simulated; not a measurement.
{"formula": "SrIr3", "space_group": "R-3m", "property": "Bader charges", "method": {"name": "r²SCAN, with Bader's analysis of the density", "program": "our DFT code", "known_error": "In our tests on over 100 crystals, our DFT code's and VASP's mean charges of an element differed by 0.01 e in the median, and by about 0.3 e at most, in perchlorates, where our DFT code's match a calculation with all the electrons."}, "notes": ["Sites are numbered by element in the order of the structure's list, and are given only where an element's atoms differ by 0.05 e or more.", "A Bader charge is not an oxidation state: in a salt it's usually smaller, and in an alloy it also counts how the atoms share the space.", "Our own script averages the atoms' charges, and gives any maximum of the density on a bond between two like atoms of a non-metal or metalloid to those atoms.", "Electrons between the atoms, as in an electride, count as an atom's unless the density has a maximum there.", "The values leave out spin–orbit coupling."], "structure": {"cell": {"a": 5.436, "c": 26.174}, "sites": [["Sr", "3a", 0, 0, 0], ["Sr", "6c", 0, 0, 0.1412], ["Ir", "3b", 0, 0, 0.5], ["Ir", "6c", 0, 0, 0.3298], ["Ir", "18h", 0.1613, 0.8387, 0.4126]], "relaxed_in": "r²SCAN", "starting_structure": "a calculated one from the Alexandria database"}, "values": {"mean_charges_e": {"Sr": 1.36, "Ir": -0.45}, "charges_of_unlike_sites_e": {"Sr1": 1.4, "Sr2": 1.35, "Ir1": -0.69, "Ir2": -0.22, "Ir3": -0.49}, "mean_basin_volumes_Å3": {"Sr": 16.2, "Ir": 19.4}}, "ground_state": {"method": "r²SCAN", "program": "our DFT code", "energy_above_hull_meV_per_atom": 86, "magnetic_order": "none"}, "run_times": {"this_property": ["Our DFT code, r²SCAN single point with Bader charges (12 atoms, 500 k-points): 42 s on 4 vCPUs (Intel Xeon)."]}}